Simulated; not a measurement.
{"material": "TiN(001) on Si-ended Ti₃SiC₂(0001) (312 MAX structure)", "family": "metal films on conducting carbides and nitrides", "design": {"metal": "TiN(001)", "substrate": "Ti3SiC2(0001):Si"}, "interface": "TiN(001) on Si-ended Ti₃SiC₂(0001) (312 MAX structure)", "metal_structure": "rock salt", "model": "A clean film on a clean face, at 0 K. It is strained to a common cell with at least six of its atoms to a layer, and never to a smaller one or a multiple of that, even where the two lattices match, so it usually meets the face at many different sites. The work of adhesion is the work to part them, or twice the metal's surface energy if that is less. The contact angle follows from it by the Young–Dupré equation.", "method": "r²SCAN+rVV10 with PAW at 450 eV, in the DFT code. The learned potential PET-MAD searched for the face's reconstruction and the film's placing, and DFT relaxed the lowest that it found, with the ceramic's lower half held and the film's outer layers rigid. There is no dipole correction. Each material's crystal and surface energy, and an insulator's band edges, were calculated once beforehand, and aren't among this design's timed runs.", "check_against_measurements": {"summary": "The work of adhesion was compared with published wetting, mostly read at second hand (Samsonov 1980, Xiao 1996, Nicholas 1998, Frage 2002, and others). Nearly all is of liquid drops, whose works were divided by 0.78, the median ratio of the liquids' measured tensions to the calculated surface energies. Only six pairs on these crystals were scored, too few for a verdict. Changes between Ag, Cu, Co and Ni on TiN were 0.89 J/m² off, against 1.68 for predicting none. The one change of substrate was 2.7 J/m² off, against a single doubtful angle for Co on ZrN, so the least change is supported only for a change of metal. On TiN and TiC, Ag, Cu, Co and Sn came out 0.5 to 1.2 J/m² too high. Pairs that reacted in the laboratory or were disputed were left out, though some are allowed here, such as Co on TiC. The angle was not scored, and the height is unchecked. Those six are all on the rock salt structure. Two that were found later, Cu on Mo₂C and Ag on Ti₂SnC, were missed by 0.1 and 0.2 J/m². The second was calculated to wet fully, so its value is just twice silver's surface energy. The other structures are unchecked, as are films of Sb, Bi and compounds.", "properties": {"work of adhesion": {"bar": "missed, with an error in a change of 1.30 J/m² where at most 0.45 was allowed, on 4 independent changes where 8 were needed", "least_change_taken_as_resolved": "1.5 J/m²"}}}, "warnings": ["This face's ending names its highest atoms, or an ionic crystal's highest cation, which needn't make up its whole outer plane.", "The film is perfectly ordered, and none of its elements is let gather at a face. Its contact angle is only formal."], "work_of_adhesion_J_per_m2": 1.89, "work_to_part_J_per_m2": 1.89, "work_to_part_before_sides_relax_J_per_m2": 3.01, "work_to_part_by_PET_MAD_J_per_m2": 1.73, "given_back_as_sides_relax_J_per_m2": {"film": 0.87, "ceramic": 0.24}, "contact_angle_degrees": 86, "metal_surface_energy_J_per_m2": 1.78, "ceramic_surface_energy_mean_of_both_faces_J_per_m2": 3.21, "first_layer_above_highest_ceramic_atom_angstrom": 2.59, "first_layer_to_nearest_ceramic_atom": {"N–Ti": {"least_angstrom": 4.81, "mean_angstrom": 4.94, "film_atoms": 11, "film_atoms_near_the_least": 11, "near_means_within_angstrom": 0.35}, "N–C": {"least_angstrom": 5.85, "mean_angstrom": 6.02, "film_atoms": 11, "film_atoms_near_the_least": 11, "near_means_within_angstrom": 0.35}, "N–Si": {"least_angstrom": 2.95, "mean_angstrom": 3.11, "film_atoms": 11, "film_atoms_near_the_least": 10, "near_means_within_angstrom": 0.35}, "Ti–Ti": {"least_angstrom": 4.55, "mean_angstrom": 4.8, "film_atoms": 11, "film_atoms_near_the_least": 9, "near_means_within_angstrom": 0.35}, "Ti–C": {"least_angstrom": 5.73, "mean_angstrom": 5.86, "film_atoms": 11, "film_atoms_near_the_least": 11, "near_means_within_angstrom": 0.35}, "Ti–Si": {"least_angstrom": 2.54, "mean_angstrom": 2.68, "film_atoms": 11, "film_atoms_near_the_least": 11, "near_means_within_angstrom": 0.35}}, "in_the_top_angstrom_of_a_cell_of_the_bare_face": "1 Si", "area_angstrom2": 97.4, "film_principal_strains": [0.0247, -0.0319], "angle_as_laid_between_film_shortest_in_plane_bond_and_face_shortest_repeat_degrees": 3.2, "k_mesh": [3, 3, 1], "crystals": ["Ti₃SiC₂ is indexed in P63/mmc, with a = 3.062 Å, c = 17.650 Å, as DFT relaxed it. It started from the Crystallography Open Database's entry 9009647, which PET-MAD relaxed first."], "structure_relaxed_by_PET_MAD": {"cell_angstrom": [[-4.592, -7.954, 0.0], [10.715, -2.651, 0.0], [0.0, 0.0, 35.853]], "elements": ["Ti", "Ti", "Ti", "Ti", "Ti", "Ti", "Ti", "Ti", "Ti", "Ti", "Ti", "Ti", "C", "C", "C", "C", "C", "C", "C", "C", "C", "C", "C", "C", "Ti", "Ti", "Ti", "Ti", "Ti", "Ti", "Ti", "Ti", "Ti", "Ti", "Ti", "Ti", "C", "C", "C", "C", "C", "C", "C", "C", "C", "C", "C", "C", "Ti", "Ti", "Ti", "Ti", "Ti", "Ti", "Ti", "Ti", "Ti", "Ti", "Ti", "Ti", "Si", "Si", "Si", "Si", "Si", "Si", "Si", "Si", "Si", "Si", "Si", "Si", "Ti", "Ti", "Ti", "Ti", "Ti", "Ti", "Ti", "Ti", "Ti", "Ti", "Ti", "Ti", "C", "C", "C", "C", "C", "C", "C", "C", "C", "C", "C", "C", "Ti", "Ti", "Ti", "Ti", "Ti", "Ti", "Ti", "Ti", "Ti", "Ti", "Ti", "Ti", "C", "C", "C", "C", "C", "C", "C", "C", "C", "C", "C", "C", "Ti", "Ti", "Ti", "Ti", "Ti", "Ti", "Ti", "Ti", "Ti", "Ti", "Ti", "Ti", "Si", "Si", "Si", "Si", "Si", "Si", "Si", "Si", "Si", "Si", "Si", "Si", "Ti", "Ti", "Ti", "Ti", "Ti", "Ti", "Ti", "Ti", "Ti", "Ti", "Ti", "N", "N", "N", "N", "N", "N", "N", "N", "N", "N", "N", "Ti", "Ti", "Ti", "Ti", "Ti", "Ti", "Ti", "Ti", "Ti", "Ti", "Ti", "N", "N", "N", "N", "N", "N", "N", "N", "N", "N", "N", "Ti", "Ti", "Ti", "Ti", "Ti", "Ti", "Ti", "Ti", "Ti", "Ti", "Ti", "N", "N", "N", "N", "N", "N", "N", "N", "N", "N", "N", "Ti", "Ti", "Ti", "Ti", "Ti", "Ti", "Ti", "Ti", "Ti", "Ti", "Ti", "N", "N", "N", "N", "N", "N", "N", "N", "N", "N", "N"], "positions_angstrom": [[1.532, -6.186, 5.5], [-1.53, -6.186, 5.5], [6.124, -8.837, 5.5], [3.063, -3.534, 5.5], [0.001, -3.534, 5.5], [7.655, -6.186, 5.5], [4.593, -6.186, 5.5], [0.001, -8.837, 5.5], [1.532, -0.883, 5.5], [9.186, -3.534, 5.5], [6.124, -3.534, 5.5], [3.063, -8.837, 5.5], [3.062, -7.069, 6.531], [0.001, -7.069, 6.531], [-3.061, -7.069, 6.531], [4.593, -4.418, 6.531], [1.532, -4.418, 6.531], [-1.53, -4.418, 6.531], [6.124, -7.069, 6.531], [6.124, -1.767, 6.531], [3.062, -1.767, 6.531], [0.001, -1.767, 6.531], [7.655, -4.418, 6.531], [4.593, -9.721, 6.531], [4.593, -7.953, 7.865], [1.532, -7.953, 7.865], [-1.53, -7.953, 7.865], [6.124, -5.302, 7.865], [3.062, -5.302, 7.865], [0.001, -5.302, 7.865], [-3.061, -5.302, 7.865], [7.655, -2.651, 7.865], [4.593, -2.651, 7.865], [1.532, -2.651, 7.865], [-1.53, -2.651, 7.865], [-4.592, -7.953, 7.865], [1.531, -6.186, 9.128], [-1.53, -6.186, 9.128], [6.124, -8.837, 9.128], [3.062, -3.534, 9.128], [0.0, -3.534, 9.128], [7.654, -6.186, 9.128], [4.593, -6.186, 9.128], [0.0, -8.837, 9.128], [1.531, -0.883, 9.128], [9.185, -3.534, 9.128], [6.124, -3.534, 9.128], [3.062, -8.837, 9.128], [3.062, -7.07, 10.231], [0.0, -7.07, 10.231], [-3.061, -7.07, 10.231], [4.592, -4.418, 10.231], [1.531, -4.418, 10.231], [-1.531, -4.418, 10.231], [6.123, -7.07, 10.231], [6.123, -1.767, 10.231], [3.062, -1.767, 10.231], [0.0, -1.767, 10.231], [7.654, -4.418, 10.231], [4.592, -9.721, 10.231], [4.592, -7.954, 12.272], [1.531, -7.954, 12.272], [-1.531, -7.954, 12.272], [6.123, -5.303, 12.272], [3.062, -5.303, 12.272], [-0.0, -5.303, 12.272], [-3.062, -5.303, 12.272], [7.654, -2.651, 12.272], [4.592, -2.651, 12.272], [1.531, -2.651, 12.272], [-1.531, -2.651, 12.272], [0.0, 0.0, 12.272], [3.063, -7.077, 14.308], [0.002, -7.072, 14.303], [-3.061, -7.069, 14.302], [4.595, -4.426, 14.304], [1.53, -4.423, 14.3], [-1.531, -4.414, 14.303], [6.124, -7.07, 14.308], [6.127, -1.771, 14.308], [3.064, -1.768, 14.299], [-0.002, -1.764, 14.304], [7.655, -4.416, 14.311], [4.591, -9.722, 14.311], [1.53, -6.195, 15.413], [-1.528, -6.185, 15.408], [6.123, -8.84, 15.415], [3.062, -3.545, 15.402], [-0.005, -3.536, 15.411], [7.655, -6.184, 15.417], [4.596, -6.198, 15.418], [0.005, -8.843, 15.408], [1.531, -0.882, 15.407], [9.182, -3.532, 15.424], [6.129, -3.544, 15.419], [3.06, -8.847, 15.425], [4.59, -7.976, 16.724], [1.53, -7.959, 16.719], [-1.524, -7.942, 16.698], [6.122, -5.305, 16.726], [3.059, -5.324, 16.703], [-0.001, -5.303, 16.71], [-3.059, -5.297, 16.698], [7.649, -2.656, 16.748], [4.6, -2.667, 16.686], [1.527, -2.655, 16.674], [-1.536, -2.631, 16.718], [-4.598, -7.95, 16.715], [3.051, -7.09, 17.993], [-0.005, -7.056, 18.049], [-3.027, -7.056, 17.977], [4.595, -4.444, 17.989], [1.536, -4.452, 17.983], [-1.527, -4.39, 17.995], [6.128, -7.098, 18.01], [6.105, -1.773, 18.012], [3.061, -1.792, 17.946], [0.002, -1.745, 17.995], [7.634, -4.396, 18.068], [4.602, -9.744, 18.048], [1.534, -6.219, 19.145], [-1.527, -6.113, 19.11], [6.191, -8.866, 19.117], [3.061, -3.543, 19.037], [0.05, -3.501, 19.072], [7.654, -6.177, 19.089], [4.578, -6.241, 19.098], [-0.042, -8.853, 19.057], [1.563, -0.882, 19.059], [9.184, -3.55, 19.195], [6.058, -3.507, 19.168], [3.06, -8.845, 19.163], [4.705, -8.532, 21.247], [1.316, -8.734, 21.251], [-2.318, -7.254, 21.252], [5.108, -4.867, 21.258], [3.208, -6.564, 21.294], [0.403, -4.769, 21.259], [7.34, -7.671, 21.22], [7.63, -2.52, 21.277], [4.165, -2.585, 21.178], [1.72, -2.665, 21.138], [9.207, -5.748, 21.205], [6.385, -11.285, 21.262], [2.648, -11.056, 23.981], [-6.029, -10.596, 23.972], [-3.821, -8.648, 23.913], [-1.709, -10.808, 23.865], [0.404, -12.99, 23.968], [2.477, -15.171, 23.987], [-3.946, -12.762, 23.968], [-1.844, -14.908, 23.961], [4.83, -9.123, 23.985], [-6.184, -14.695, 23.965], [0.551, -8.901, 23.913], [4.764, -11.19, 24.035], [-3.894, -10.705, 24.047], [-1.632, -8.789, 24.005], [0.496, -10.942, 24.042], [2.553, -13.11, 23.986], [-6.098, -12.652, 24.036], [-1.781, -12.848, 24.002], [0.334, -15.021, 24.044], [-3.748, -6.612, 24.056], [-4.011, -14.801, 23.989], [2.7, -8.994, 24.063], [2.677, -9.005, 26.132], [4.771, -11.189, 26.13], [-3.726, -6.611, 26.131], [-1.633, -8.785, 26.107], [0.453, -10.937, 26.115], [2.539, -13.109, 26.126], [-3.86, -10.703, 26.117], [-1.776, -12.858, 26.109], [0.316, -15.03, 26.131], [-6.087, -12.638, 26.13], [-4.004, -14.804, 26.113], [2.617, -11.06, 26.091], [-6.02, -10.588, 26.092], [-3.791, -8.658, 26.08], [-1.702, -10.821, 26.055], [0.384, -12.984, 26.093], [2.473, -15.162, 26.091], [-3.932, -12.755, 26.09], [-1.842, -14.909, 26.087], [4.836, -9.131, 26.094], [-6.161, -14.69, 26.073], [0.526, -8.892, 26.067], [2.611, -11.063, 28.241], [-6.017, -10.581, 28.241], [-3.791, -8.653, 28.241], [-1.703, -10.822, 28.241], [0.384, -12.992, 28.241], [2.471, -15.161, 28.241], [-3.93, -12.751, 28.241], [-1.842, -14.92, 28.241], [4.837, -9.135, 28.241], [-6.156, -14.679, 28.241], [0.523, -8.894, 28.241], [4.768, -11.184, 28.241], [-3.86, -10.702, 28.241], [-1.634, -8.774, 28.241], [0.454, -10.943, 28.241], [2.541, -13.112, 28.241], [-6.087, -12.63, 28.241], [-1.773, -12.871, 28.241], [0.314, -15.04, 28.241], [-3.721, -6.604, 28.241], [-4.0, -14.799, 28.241], [2.68, -9.015, 28.241], [2.68, -9.015, 30.353], [4.768, -11.184, 30.353], [-3.721, -6.604, 30.353], [-1.634, -8.774, 30.353], [0.454, -10.943, 30.353], [2.541, -13.112, 30.353], [-3.86, -10.702, 30.353], [-1.773, -12.871, 30.353], [0.314, -15.04, 30.353], [-6.087, -12.63, 30.353], [-4.0, -14.8, 30.353], [2.611, -11.063, 30.353], [-6.017, -10.581, 30.353], [-3.791, -8.653, 30.353], [-1.703, -10.822, 30.353], [0.384, -12.992, 30.353], [2.471, -15.161, 30.353], [-3.93, -12.751, 30.353], [-1.842, -14.92, 30.353], [4.837, -9.135, 30.353], [-6.156, -14.679, 30.353], [0.523, -8.894, 30.353]]}, "structure_relaxed_by_DFT": {"cell_angstrom": [[-4.592, -7.954, 0.0], [10.715, -2.651, 0.0], [0.0, 0.0, 35.853]], "elements": ["Ti", "Ti", "Ti", "Ti", "Ti", "Ti", "Ti", "Ti", "Ti", "Ti", "Ti", "Ti", "C", "C", "C", "C", "C", "C", "C", "C", "C", "C", "C", "C", "Ti", "Ti", "Ti", "Ti", "Ti", "Ti", "Ti", "Ti", "Ti", "Ti", "Ti", "Ti", "C", "C", "C", "C", "C", "C", "C", "C", "C", "C", "C", "C", "Ti", "Ti", "Ti", "Ti", "Ti", "Ti", "Ti", "Ti", "Ti", "Ti", "Ti", "Ti", "Si", "Si", "Si", "Si", "Si", "Si", "Si", "Si", "Si", "Si", "Si", "Si", "Ti", "Ti", "Ti", "Ti", "Ti", "Ti", "Ti", "Ti", "Ti", "Ti", "Ti", "Ti", "C", "C", "C", "C", "C", "C", "C", "C", "C", "C", "C", "C", "Ti", "Ti", "Ti", "Ti", "Ti", "Ti", "Ti", "Ti", "Ti", "Ti", "Ti", "Ti", "C", "C", "C", "C", "C", "C", "C", "C", "C", "C", "C", "C", "Ti", "Ti", "Ti", "Ti", "Ti", "Ti", "Ti", "Ti", "Ti", "Ti", "Ti", "Ti", "Si", "Si", "Si", "Si", "Si", "Si", "Si", "Si", "Si", "Si", "Si", "Si", "Ti", "Ti", "Ti", "Ti", "Ti", "Ti", "Ti", "Ti", "Ti", "Ti", "Ti", "N", "N", "N", "N", "N", "N", "N", "N", "N", "N", "N", "Ti", "Ti", "Ti", "Ti", "Ti", "Ti", "Ti", "Ti", "Ti", "Ti", "Ti", "N", "N", "N", "N", "N", "N", "N", "N", "N", "N", "N", "Ti", "Ti", "Ti", "Ti", "Ti", "Ti", "Ti", "Ti", "Ti", "Ti", "Ti", "N", "N", "N", "N", "N", "N", "N", "N", "N", "N", "N", "Ti", "Ti", "Ti", "Ti", "Ti", "Ti", "Ti", "Ti", "Ti", "Ti", "Ti", "N", "N", "N", "N", "N", "N", "N", "N", "N", "N", "N"], "positions_angstrom": [[1.532, -6.186, 5.5], [-1.53, -6.186, 5.5], [6.124, -8.837, 5.5], [3.063, -3.534, 5.5], [0.001, -3.534, 5.5], [7.655, -6.186, 5.5], [4.593, -6.186, 5.5], [0.001, -8.837, 5.5], [1.532, -0.883, 5.5], [9.186, -3.534, 5.5], [6.124, -3.534, 5.5], [3.063, -8.837, 5.5], [3.062, -7.069, 6.531], [0.001, -7.069, 6.531], [-3.061, -7.069, 6.531], [4.593, -4.418, 6.531], [1.532, -4.418, 6.531], [-1.53, -4.418, 6.531], [6.124, -7.069, 6.531], [6.124, -1.767, 6.531], [3.062, -1.767, 6.531], [0.001, -1.767, 6.531], [7.655, -4.418, 6.531], [4.593, -9.721, 6.531], [4.593, -7.953, 7.865], [1.532, -7.953, 7.865], [-1.53, -7.953, 7.865], [6.124, -5.302, 7.865], [3.062, -5.302, 7.865], [0.001, -5.302, 7.865], [-3.061, -5.302, 7.865], [7.655, -2.651, 7.865], [4.593, -2.651, 7.865], [1.532, -2.651, 7.865], [-1.53, -2.651, 7.865], [-4.592, -7.953, 7.865], [1.531, -6.186, 9.128], [-1.53, -6.186, 9.128], [6.124, -8.837, 9.128], [3.062, -3.534, 9.128], [0.0, -3.534, 9.128], [7.654, -6.186, 9.128], [4.593, -6.186, 9.128], [0.0, -8.837, 9.128], [1.531, -0.883, 9.128], [9.185, -3.534, 9.128], [6.124, -3.534, 9.128], [3.062, -8.837, 9.128], [3.062, -7.07, 10.231], [0.0, -7.07, 10.231], [-3.061, -7.07, 10.231], [4.592, -4.418, 10.231], [1.531, -4.418, 10.231], [-1.531, -4.418, 10.231], [6.123, -7.07, 10.231], [6.123, -1.767, 10.231], [3.062, -1.767, 10.231], [0.0, -1.767, 10.231], [7.654, -4.418, 10.231], [4.592, -9.721, 10.231], [4.592, -7.954, 12.272], [1.531, -7.954, 12.272], [-1.531, -7.954, 12.272], [6.123, -5.303, 12.272], [3.062, -5.303, 12.272], [0.0, -5.303, 12.272], [-3.062, -5.303, 12.272], [7.654, -2.651, 12.272], [4.592, -2.651, 12.272], [1.531, -2.651, 12.272], [-1.531, -2.651, 12.272], [0.0, 0.0, 12.272], [3.06, -7.064, 14.303], [-0.0, -7.06, 14.303], [-3.063, -7.061, 14.298], [4.59, -4.415, 14.301], [1.527, -4.414, 14.301], [-1.532, -4.409, 14.302], [6.121, -7.061, 14.301], [6.122, -1.761, 14.302], [3.063, -1.76, 14.297], [-0.002, -1.759, 14.299], [7.65, -4.41, 14.305], [4.587, -9.714, 14.303], [1.529, -6.178, 15.414], [-1.529, -6.173, 15.41], [6.122, -8.827, 15.405], [3.06, -3.529, 15.404], [-0.002, -3.525, 15.41], [7.652, -6.174, 15.41], [4.59, -6.181, 15.412], [-0.0, -8.828, 15.406], [1.53, -0.874, 15.401], [9.18, -3.523, 15.41], [6.121, -3.528, 15.413], [3.058, -8.831, 15.414], [4.592, -7.953, 16.683], [1.526, -7.94, 16.683], [-1.529, -7.931, 16.675], [6.115, -5.29, 16.692], [3.057, -5.301, 16.69], [-0.001, -5.284, 16.694], [-3.059, -5.288, 16.68], [7.645, -2.639, 16.696], [4.59, -2.648, 16.681], [1.535, -2.645, 16.665], [-1.533, -2.631, 16.682], [-4.599, -7.944, 16.677], [3.055, -7.062, 17.963], [-0.012, -7.041, 18.014], [-3.039, -7.043, 17.951], [4.589, -4.412, 17.978], [1.537, -4.42, 17.975], [-1.531, -4.384, 17.975], [6.123, -7.076, 17.963], [6.104, -1.747, 17.966], [3.058, -1.77, 17.942], [0.0, -1.735, 17.943], [7.626, -4.397, 18.006], [4.594, -9.721, 17.976], [1.522, -6.196, 19.097], [-1.548, -6.123, 19.102], [6.152, -8.851, 19.069], [3.059, -3.524, 19.067], [0.038, -3.476, 19.045], [7.654, -6.172, 19.043], [4.595, -6.215, 19.059], [-0.023, -8.827, 19.029], [1.539, -0.869, 19.01], [9.16, -3.539, 19.094], [6.086, -3.489, 19.11], [3.068, -8.827, 19.068], [4.701, -8.305, 21.16], [1.441, -8.516, 21.155], [-2.44, -7.341, 21.204], [5.177, -4.734, 21.198], [3.201, -6.329, 21.219], [0.43, -4.742, 21.196], [7.327, -7.662, 21.151], [7.77, -2.413, 21.195], [4.229, -2.419, 21.168], [1.696, -2.533, 21.148], [9.167, -5.624, 21.13], [6.121, -11.22, 21.14], [2.63, -11.09, 23.777], [-6.005, -10.609, 23.793], [-3.74, -8.665, 23.529], [-1.672, -10.813, 23.564], [0.373, -13.029, 23.793], [2.481, -15.184, 23.79], [-3.929, -12.787, 23.812], [-1.866, -14.957, 23.735], [4.815, -9.165, 23.739], [-6.168, -14.708, 23.775], [0.54, -8.935, 23.64], [4.768, -11.223, 23.89], [-3.902, -10.721, 23.915], [-1.599, -8.817, 23.886], [0.524, -10.982, 23.912], [2.56, -13.146, 23.854], [-6.099, -12.671, 23.885], [-1.788, -12.849, 23.874], [0.324, -15.046, 23.894], [-3.761, -6.637, 23.906], [-4.017, -14.817, 23.832], [2.712, -9.033, 23.921], [2.679, -9.041, 25.934], [4.8, -11.214, 25.926], [-3.722, -6.641, 25.922], [-1.63, -8.812, 25.922], [0.445, -10.955, 25.924], [2.539, -13.132, 25.942], [-3.842, -10.708, 25.926], [-1.779, -12.88, 25.913], [0.309, -15.066, 25.929], [-6.082, -12.646, 25.935], [-3.998, -14.834, 25.927], [2.623, -11.087, 25.911], [-6.014, -10.606, 25.931], [-3.783, -8.675, 25.918], [-1.696, -10.842, 25.907], [0.387, -13.011, 25.933], [2.474, -15.189, 25.923], [-3.932, -12.773, 25.933], [-1.842, -14.933, 25.91], [4.838, -9.158, 25.912], [-6.157, -14.708, 25.897], [0.53, -8.915, 25.897], [2.614, -11.082, 28.066], [-6.014, -10.6, 28.066], [-3.787, -8.671, 28.066], [-1.7, -10.841, 28.066], [0.388, -13.01, 28.066], [2.475, -15.179, 28.066], [-3.926, -12.769, 28.066], [-1.839, -14.938, 28.066], [4.841, -9.153, 28.066], [-6.153, -14.697, 28.066], [0.527, -8.912, 28.066], [4.771, -11.202, 28.066], [-3.857, -10.72, 28.066], [-1.63, -8.792, 28.066], [0.457, -10.961, 28.066], [2.545, -13.13, 28.066], [-6.083, -12.648, 28.066], [-1.769, -12.889, 28.066], [0.318, -15.059, 28.066], [-3.718, -6.622, 28.066], [-3.996, -14.818, 28.066], [2.684, -9.033, 28.066], [2.684, -9.033, 30.179], [4.771, -11.202, 30.179], [-3.718, -6.622, 30.179], [-1.63, -8.792, 30.179], [0.457, -10.961, 30.179], [2.545, -13.13, 30.179], [-3.857, -10.72, 30.179], [-1.769, -12.889, 30.179], [0.318, -15.059, 30.179], [-6.083, -12.648, 30.179], [-3.996, -14.818, 30.179], [2.614, -11.082, 30.179], [-6.014, -10.6, 30.179], [-3.787, -8.671, 30.179], [-1.7, -10.841, 30.179], [0.388, -13.01, 30.179], [2.475, -15.179, 30.179], [-3.926, -12.769, 30.179], [-1.839, -14.938, 30.179], [4.841, -9.153, 30.179], [-6.153, -14.697, 30.179], [0.527, -8.912, 30.179]]}, "run_times": ["search of a film's placings with PET-MAD (232 atoms): 365 s on 16 vCPUs (AMD EPYC).", "r²SCAN+rVV10 relaxation of a slab (232 atoms): 800 s on 60 vCPUs (AMD EPYC).", "r²SCAN+rVV10 relaxation of a slab, 4 runs (88 to 144 atoms): 72 to 2,695 s each on 16 vCPUs (Intel Xeon)."]}